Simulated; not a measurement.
{"formula": "Ba3Cu2P4", "space_group": "C2/m", "property": "band gap", "method": {"name": "HSE06, without phonons or spin–orbit coupling", "program": "dft", "known_error": "In our tests HSE06 closed several narrow gaps, of up to 0.3 eV, and an optical one of 0.75 eV. A zero can also be false where the real crystal has a lower symmetry."}, "structure": {"cell": {"a": 11.794, "b": 4.197, "c": 8.391, "beta": 90.69}, "sites": [["Ba", "2a", 0, 0, 0], ["Ba", "4i", 0.338, 0, 0.3294], ["Cu", "4i", 0.388, 0, 0.7203], ["P", "4i", 0.0603, 0, 0.3869], ["P", "4i", 0.279, 0, 0.947]], "relaxed_in": "r²SCAN", "starting_structure": "a calculated one from the Alexandria database"}, "values": {"band_gap_eV": 0.0}, "ground_state": {"method": "r²SCAN", "program": "dft", "energy_above_hull_meV_per_atom": 81, "band_gap_eV": 0.0, "magnetic_order": "none"}, "run_times": {"this_property": ["HSE06 single point with band energies (9 atoms, 96 k-points, bands at 7 k-points): 27 s on 16 vCPUs (AMD EPYC)."]}}